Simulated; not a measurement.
{"formula": "Hf3Ni3Sb4", "space_group": "I-43d", "property": "spin–orbit splittings at the band edges", "method": {"name": "r²SCAN with spin–orbit coupling", "program": "dft", "known_error": "In our tests on 11 semiconductors with no atom heavier than tellurium, r²SCAN's split-off energies were typically 5% under the measured ones (in Carrier and Wei, arXiv:cond-mat/0403409), while its gaps are usually too narrow, and its spin splittings have had only one test against measurement (Sakano et al., arXiv:1205.3005)."}, "notes": ["The bands, and so the gap, were made self-consistent with spin–orbit coupling, with no atom moved.", "Coordinates of k are in the reciprocal axes of the conventional cell."], "caution": "The crystal's structure or ground state is in some doubt; see the notes after the results.", "structure": {"cell": {"a": 9.045}, "sites": [["Hf", "12a", 0.375, 0, 0.25], ["Ni", "12b", 0.875, 0, 0.25], ["Sb", "16c", 0.0818, 0.0818, 0.0818]], "relaxed_in": "r²SCAN", "starting_structure": "a calculated one from the Materials Project"}, "values": {"r²SCAN_gap_without_the_coupling_eV": 0.66, "r²SCAN_gap_with_the_coupling_eV": 0.6, "valence_top_at": "near k = (0.33, 0.15, 0.15)", "conduction_bottom_at": "Γ", "valence_spin_splitting_meV": 65, "conduction_spin_splitting_meV": 0}, "ground_state": {"method": "r²SCAN", "program": "dft", "energy_above_hull_meV_per_atom": 47, "magnetic_order": "none"}, "notes_on_the_results": {"notes": ["Without the coupling, neither edge is a threefold level that lies clear of the other bands, so no split-off energy is given.", "Spins at the valence edge: the band's two branches lie 65 meV apart. The edge is a valley away from the k-points at which time reversal makes them meet, so it has no linear coefficient. Of such points the band comes nearest to the edge at N, 124 meV lower, near which its branches part by 2αk, with α of 0.56 eV Å along [1 1 0], 0.38 along [0 0 1], and next to nothing at right angles to both.", "Spins at the conduction edge: the band's two branches lie within 1 meV of each other. At Γ the level is fourfold, or nearly, so no one linear coefficient describes it.", "The remaining notes are on the crystal's structure and ground state.", "Without spin–orbit coupling, a narrow gap in r²SCAN of a compound of Sb, Te, Hg or Tl can be too wide as well as too narrow."]}, "run_times": {"this_property": ["r²SCAN+SOC single point with band energies (20 atoms, 4×4×4 k-mesh, with a search for the band edges over many further k-points): 2.1 min on 16 vCPUs (Intel Xeon)."]}}